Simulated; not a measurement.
{"formula": "Na3LiTcO5", "space_group": "P-1", "property": "band gap", "method": {"name": "HSE06, without phonons or spin–orbit coupling", "program": "dft", "known_error": "In our one test on a magnet of a 4d or 5d metal HSE06's gap was about 2 eV wider than the measured one, and in 44 magnetic insulators of 3d metals it missed by 0.7 eV on average."}, "notes": ["Whether the gap is direct is judged in the zone of the magnetic cell, which is twice as large as the crystal's primitive cell and folds its bands.", "An atomic sphere holds only a third to three quarters of a 4d or 5d ion's spin.", "The remaining notes are on the crystal's structure and ground state.", "r²SCAN can choose the wrong magnetic order, or give one to a crystal that really has none."], "caution": "Some of these results are doubtful; see the notes after them.", "structure": {"cell": {"a": 5.608, "b": 5.982, "c": 7.349, "alpha": 77.5, "beta": 72.3, "gamma": 72.71}, "sites": [["Na", "2i", 0.0199, 0.2477, 0.4986], ["Na", "2i", 0.1781, 0.0534, 0.106], ["Na", "2i", 0.2029, 0.5487, 0.1099], ["Li", "2i", 0.3926, 0.8542, 0.6661], ["Tc", "2i", 0.4006, 0.3407, 0.7047], ["O", "2i", 0.1537, 0.1544, 0.7813], ["O", "2i", 0.1517, 0.6152, 0.7658], ["O", "2i", 0.3457, 0.9091, 0.4007], ["O", "2i", 0.3474, 0.4475, 0.4139], ["O", "2i", 0.4808, 0.2679, 0.9388]], "relaxed_in": "r²SCAN", "starting_structure": "a guess, made by putting other elements into another crystal's structure, and relaxing or resizing it with learned potentials"}, "values": {"band_gap_eV": 1.86, "gap_type": "indirect, but nearly direct", "least_direct_gap_eV": 1.89, "sizes_of_the_largest_moments_within_atomic_spheres_μB": {"Tc": 0.5, "O": 0.11}}, "ground_state": {"method": "r²SCAN", "program": "dft", "energy_above_hull_meV_per_atom": 1, "band_gap_eV": 0.46, "magnetic_order": "antiferromagnetic"}, "notes_on_the_results": {"notes": ["HSE06 can hold up moments and open a false gap in a compound of a 4d or 5d metal that is really a metal, as many ruthenates and molybdates are.", "The remaining notes are on the crystal's structure and ground state.", "Against the structure on which the magnetic orders were first compared, the lowest one's relaxation shifts atoms by up to 0.09 Å."]}, "run_times": {"this_property": ["HSE06 single point with band energies (40 atoms, 18 k-points, bands at 8 k-points, spin-polarised): 1.9 min on 16 vCPUs (Intel Xeon)."]}}